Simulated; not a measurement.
{"formula": "PtPb", "space_group": "P6_3/mmc", "property": "plasma frequency and Fermi velocity", "method": {"name": "r²SCAN", "program": "The DFT code and BoltzTraP2 26.3.1", "known_error": "In our tests on 28 metals, its plasma frequencies missed the measured ones by 13% in the median and were mostly too high, most of all in the magnets Fe and FeSn, at 1.7 and 2.6 times the measured."}, "notes": ["BoltzTraP2 interpolated the bands from 1183 irreducible k-points. The sums over the Fermi surface are at 300 K, without spin–orbit coupling. The plasma frequency is Drude's, unscreened. All electrons are taken to have one mean free path λ, which isn't calculated. Correlations that make electrons heavier are left out."], "caution": "The crystal's structure or ground state is in some doubt; see the notes after the results.", "values": {"plasma_frequency_eV": 6.83, "rms_fermi_velocity_1e5_m_per_s": 9.02, "resistivity_times_mean_free_path_1e-16_ohm_m2": 10.2, "lowest_plasma_frequency_eV": 5.42, "highest_plasma_frequency_eV": 7.43, "resistivity_times_mean_free_path_along_best_axis_1e-16_ohm_m2": 8.68, "resistivity_times_mean_free_path_along_worst_axis_1e-16_ohm_m2": 15.6}, "structure": {"cell": {"a": 4.32, "c": 5.522}, "sites": [["Pt", "2a", 0, 0, 0], ["Pb", "2c", "1/3", "2/3", 0.25]], "relaxed_in": "r²SCAN", "starting_structure": "a calculated one from the Materials Project"}, "ground_state": {"method": "r²SCAN", "program": "dft", "energy_above_hull_meV_per_atom": 0, "magnetic_order": "none"}, "notes_on_the_results": {"notes": ["The plasma frequency is 7.43 eV in the ab plane and 5.42 along c, with a root mean square of 6.83. On their own k-mesh, these sums have 0.49 states per eV and atom at the Fermi level.", "The resistivity times λ is 8.68 × 10⁻¹⁶ Ω m² in the ab plane and 15.6 along c, with a harmonic mean of 10.2.", "The remaining notes are on the crystal's structure and ground state.", "Learned potentials relaxed some other structures of this formula and put them higher, and DFT didn't calculate them, so one may still be lower."]}, "run_times": {"this_property": ["r²SCAN single point with band energies, 6 runs (4 atoms, 567 k-points): from 9 s (bands at 80 k-points) to 20 s (bands at 432 k-points) on 4 vCPUs (AMD EPYC), summing to 78 s.", "r²SCAN single point with band energies (4 atoms, 567 k-points, bands at 1,183 k-points): 13 s on 16 vCPUs (AMD EPYC).", "BoltzTraP2, band interpolation and Boltzmann transport, 4 runs (4 atoms, 4 bands): from 11 s (80 irreducible k-points) to 30 s (1,183 irreducible k-points) on 4 vCPUs (Intel Xeon), summing to 63 s.", "Together these used 13 vCPU-minutes."]}}